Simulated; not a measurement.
{"formula": "As2S3", "space_group": "R-3m", "property": "Bader charges", "method": {"name": "r²SCAN+rVV10, with Bader's analysis of the density", "program": "our DFT code", "known_error": "In our tests on over 100 crystals, our DFT code's and VASP's mean charges of an element differed by 0.01 e in the median, and by about 0.3 e at most, in perchlorates, where our DFT code's match a calculation with all the electrons."}, "notes": ["Sites are numbered by element in the order of the structure's list, and are given only where an element's atoms differ by 0.05 e or more.", "A Bader charge is not an oxidation state: in a salt it's usually smaller, and in an alloy it also counts how the atoms share the space.", "Our own script averages the atoms' charges, and gives any maximum of the density on a bond between two like atoms of a non-metal or metalloid to those atoms."], "caution": "The crystal's structure or ground state is in some doubt; see the notes after the results.", "structure": {"cell": {"a": 3.609, "c": 27.071}, "sites": [["As", "6c", 0, 0, 0.3955], ["S", "3a", 0, 0, 0], ["S", "6c", 0, 0, 0.2211]], "relaxed_in": "r²SCAN+rVV10", "starting_structure": "a calculated one from the Open Quantum Materials Database"}, "values": {"mean_charges_e": {"As": 0.89, "S": -0.59}, "charges_of_unlike_sites_e": {"S1": -0.7, "S2": -0.54}, "mean_basin_volumes_Å3": {"As": 15.4, "S": 23.7}}, "ground_state": {"method": "r²SCAN+rVV10", "program": "our DFT code", "energy_above_hull_meV_per_atom": 100, "magnetic_order": "none"}, "notes_on_the_results": {"notes": ["The remaining notes are on the crystal's structure and ground state.", "The crystal lies 100 meV per atom above another structure of this formula, a measured one (COD 9008211) in space group P2_1/c.", "At its size, the gap in r²SCAN+rVV10 is typically 20 to 40% too narrow, by our tests, and can be under half the real one."]}, "run_times": {"this_property": ["Our DFT code, r²SCAN+rVV10 single point with Bader charges (5 atoms, 432 k-points): 10 s on 4 vCPUs (AMD EPYC)."]}}